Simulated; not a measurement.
{"formula": "Sc6Sb2P", "space_group": "P-62m", "property": "optical response and colour of a metal", "method": {"name": "r²SCAN", "program": "dft", "known_error": "In our tests on 21 metals, its reflectance near 633 nm missed the measured one by 4 percentage points in the median, but by 19 to 28 in copper, TiN and AuAl₂, and in an earlier test by 38 in VN."}, "notes": ["The spectrum is that of independent particles, without local fields or spin–orbit coupling. The free electrons' damping isn't calculated, but taken as 0.1 eV. The transitions between bands are smeared by 0.1 eV, and their lifetimes, which would smooth peaks and dips, are left out.", "A reflectance is a flat surface's at normal incidence, and the colour is that of its mirror reflection in daylight. They and ε are means over polarisations. The film is free-standing and has that mean ε, and the sunlight is AM1.5G. The sphere is far smaller than the wavelength, and a value for a range is a mean over photon energy. The dip is the lowest clear local minimum from 390 to 750 nm, and its place is only rough.", "These are the figures of the magnetic order that is given, and can change much with that order. The plasma energy and colour can be far off if the moments are false. Its magnetic order, with its orbitals, has less symmetry than the structure, and so adds to any difference between polarisations. Domains, or warmth, would average that part out.", "The lowest plasmon is taken as the first energy at which ε₁ rises through zero with an ε₂ under 2, or under 5 if that zero is sharp. The strongest peak of energy loss can lie far higher. Over 8 eV ε₁ often grazes zero, so the plasmon can be many eV wide, and another zero could have counted. Its energy hasn't been tested against measurement."], "caution": "The crystal's structure or ground state is in some doubt; see the notes after the results.", "structure": {"cell": {"a": 7.556, "c": 3.918}, "sites": [["Sc", "3f", 0.2415, 0, 0], ["Sc", "3g", 0.606, 0, 0.5], ["Sb", "2c", "1/3", "2/3", 0], ["P", "1b", 0, 0, 0.5]], "relaxed_in": "r²SCAN", "starting_structure": "a calculated one from the Alexandria database"}, "values": {"unscreened_plasma_energy_of_free_electrons_eV": 1.87, "least_unscreened_plasma_energy_over_polarisations_eV": 1.43, "polarisation_of_plasmon_and_onset": "along c", "lowest_plasmon_eV": 15.85, "interband_onset_eV": null, "reflectance_percent": {"450 nm": 38, "550 nm": 40, "633 nm": 49, "650 nm": 49}, "permittivity_at_633_nm": {"ε1": -0.07, "ε2": 15}, "dip_in_reflectance": {"wavelength_nm": 500, "reflectance_percent": 34}, "interband_ε2": {"0.5 eV": 44, "0.75 eV": 28, "1 eV": 18, "1.25 eV": 19, "1.5 eV": 22, "2 eV": 14, "3 eV": 11, "5 eV": 11}, "plasmonic_quality_−ε1/ε2_at_633_nm": 0.0, "colour_CIELAB": {"L*": 70, "a*": 9, "b*": 5, "C*": 10}, "sunlight_absorbed_by_an_opaque_piece_percent": 53, "daylight_through_a_10_nm_film_percent": 40, "width_of_hyperbolic_range_eV": 0.0, "absorption_of_a_small_sphere_in_water_um2_per_um3": {"400 to 700 nm": 17, "700 to 1350 nm": 5.8}, "mean_interband_ε2_from_800_to_2500_nm": 24}, "ground_state": {"method": "r²SCAN", "program": "dft", "energy_above_hull_meV_per_atom": 27, "magnetic_order": "ferromagnetic", "kind_of_order_is_decided_in_this_method": false}, "notes_on_the_results": {"notes": ["The free electrons' plasma energy is 1.87 eV (1.4 across c and 2.5 along c). The plasmon is given for light polarised along c, where the crystal conducts best. That polarisation's ε₁ first rises through zero at 0.68 eV, but with an ε₂ of 21 that is too damped to count as a plasmon. The lowest zero that is sharp, or has little loss, is the plasmon at 15.85 eV.", "Up to 8 eV, the mean ε₂ of the transitions between bands has local peaks of 22 at 1.4 eV, 11 at 2.9 eV and 11 at 4.9 eV. For light polarised along c, the ε₂ of the transitions between bands is already over 1 at 0.3 eV, the lowest energy that is looked at, so no onset is given. A clear window, in which it stays under 1 just above the plasmon, is looked for only where the plasmon lies under 5 eV.", "At 633 nm, by axis, ε is −1.9 + 16i across c and 3.5 + 12i along c. Depending on the polarisation, it reflects 52% across c and 42% along c, a contrast of 11 points by the unrounded values.", "Between 0.5 and 5 eV, a small sphere of it in water absorbs with its most prominent peak at 2.28 eV, where its cross-section for each volume is 21 μm² per μm³ and ε is −0.33 + 8.9i for the polarisation that absorbs most. By 5 eV that cross-section has risen further, to 46. The sphere's plasmon needs ε₁ near −3.5 and a small ε₂.", "From 1.81 eV to 2.29 eV, ε₁ is negative for one polarisation and positive for another, and that is the widest of several such stretches. But to count as hyperbolic it has to be larger in size than ε₂ in both, and no such range is 0.05 eV wide. Within that stretch it comes nearest at 2.08 eV, where ε is −2.1 + 13i across c and 3.7 + 12i along c.", "The remaining notes are on the crystal's structure and ground state.", "The magnetic order is undecided, since the lowest states are too close to rank with confidence. DFT often gives a metal weak moments that the real one lacks, so this one's may not be real.", "In its magnetic order, a distortion shifts atoms by up to 0.02 Å, which is averaged out in the structure that is given."]}, "run_times": {"this_property": ["r²SCAN single point with independent-particle optics (9 atoms, 624 k-points, 139 bands, k·p interpolation between the k-points, spin-polarised): 2.3 min on 16 vCPUs (AMD EPYC)."]}}